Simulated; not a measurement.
{"material": "amorphous Si₃N₄", "defect": "interstitial Ca", "method": "These results are calculated by density functional theory, in the hybrid HSE06 unless a key names another functional. The film is modelled by 6 periodic cells, with no surface, which were chosen from 32 for a low energy, a wide gap and few dangling bonds. First learned NEP potentials quenched them from the melt at about 20 K/ps and a chosen density, with springs against gas molecules, and the learned PET-MAD-S 1.6 annealed those. r²SCAN then aged each by keeping whichever of over 100 local disturbances lowered it, and r²SCAN+rVV10 relaxed it to zero stress. Plain r²SCAN then relaxed its atoms once more. Each site is a random hollow of a cell. The film only relaxes about the defect, and isn't melted or annealed with it, so an impurity that was there during growth may be bonded otherwise. The search can move the defect by a bond or more, and to another place at each charge. Our plane-wave PAW DFT code relaxed each charge at fixed volume and spin, first in r²SCAN (500 eV) from distorted starts and from the neighbouring charges' structures, and then in HSE06 (450 eV) from the best of those, at Γ. Spin–orbit coupling and zero-point motion are left out. Charged cells have Kumagai and Oba's correction, and vertical levels that of Gake et al., both in our own code, with the film's dielectric constants from perturbation theory in r²SCAN, at Γ in one to three of its cells. A carrier that is trapped away from the defect gets a point charge of its own, even in a neutral cell. Where such a neutral has one pair and no spin, the defect's point charge is shifted by the dipole of the ions' moves. With a distant carrier the correction is rough, and can be off by more than the error stated below.", "known_error": "In our tests, mostly on vacancies, H and main-group guests in oxides and nitrides, a site's thermodynamic level in HSE06 moved by 0.05 eV in VASP at the same structures (root mean square), by 0.2 in a cell four times as large, and by 0.2 with 60% more starts, which moved a mean of six sites by 0.1. Most hardly moved, and a few by 1 eV or more. Those starts moved HSE06's vertical levels by 0.4 eV, and formation energies in both HSE06 and r²SCAN by 0.2, apart from two sites in Si₃N₄. Where we compared them, HSE06's gaps of such cells lay from about 1.5 eV under measured ones (SiO₂ and AlN) to about 1 over (Nb₂O₅), so whether a level near an edge is in a real film's gap isn't settled.", "check_against_measurements": "We found no measured level of an identified defect in an amorphous nitride. In HSE06, eleven vertical levels in amorphous oxides were 0.9 eV from measured absorption, photoemission and detrapping energies (root mean square), which misses our bar of 0.6, though an absorption also has the attraction that these leave out. The error in a change was 1.2 eV, against 2.1 for predicting none. HSE06's thermodynamic levels in two silicate glasses failed against redox potentials in melts: under 80% of pairs were in order, and changes were worse than predicting none. A melt compensates each charge and these cells don't, and the errors follow the defect's charge, by about 1 eV for each unit.", "definitions": "A level is the Fermi level at which two relaxed charges are equal in energy, whatever barrier lies between them. A vertical level keeps the atoms of its first charge, and has no attraction between electron and hole. Each method's edges are its own highest filled and lowest empty levels of the same cell with nothing added. They can be tail states, and they and the film's own traps can lie on the miscoordinated atoms that a fast quench leaves. U is the level at which a charge gains an electron less that at which it loses one. It is given only at sites where every carrier is on or beside the defect, and the spin on the Ca changes in both steps with no bond between anions made or broken, so its mean needn't be the difference of the mean levels. A carrier counts as spread if under about half of it lies in a sphere of 15 atoms' volume. So small a cell can't hold a shallow, hydrogen-like state. A state with no unpaired electron is spin-restricted. Each method has its own state of each charge, which is the lowest that it found before any correction, except that one with a spread carrier has to be 0.7 eV lower to count, and one with a carrier trapped elsewhere 0.5 eV. Charges that weren't tried can be lower, as the film itself can trap further carriers. A bond is any contact within 0.45 Å of the covalent radii's sum that no third atom bridges at over 80°. But two cations, or two anions, that have two N or O neighbours in common count as bonded only if they share a filled orbital near the gap. Formation energies have the Fermi level at the method's own valence edge, and exchange atoms with fcc Ca. They leave out what the glass itself gained, where undoing the defect shows a gain. If the Ca held all the change, its formal valence would be the charge.", "charges_tried": ["+2", "+1", "0"], "sites": 6, "levels": [{"charges": "+2/+1", "above_valence_edge_in_hse06_ev": {"mean": 2.34, "standard_deviation": 0.44, "sites": 6}, "below_conduction_edge_in_hse06_ev": {"mean": 1.87, "standard_deviation": 0.45, "sites": 6}, "above_valence_edge_by_site_in_hse06_ev": [2.43, 2.22, 2.34, 2.24, 3.08, 1.71], "above_valence_edge_where_all_carriers_are_on_or_beside_the_defect_in_hse06_ev": {"mean": 1.71, "sites": 1}, "above_valence_edge_in_r2scan_ev": {"mean": 1.61, "standard_deviation": 0.45, "sites": 6}, "notes_on_hse06": ["At 5 of the 6 sites a carrier lies mainly on the film's atoms beyond the defect's first neighbours at charge +1, in a trap that the film has anyway or that the defect made.", "At 1 of the 6 sites the spin changes on the atoms beside the Ca, and hardly on the Ca itself."]}, {"charges": "+1/0", "above_valence_edge_in_hse06_ev": {"mean": 2.18, "standard_deviation": 0.4, "sites": 6}, "below_conduction_edge_in_hse06_ev": {"mean": 2.03, "standard_deviation": 0.5, "sites": 6}, "above_valence_edge_by_site_in_hse06_ev": [2.09, 1.74, 2.61, 2.04, 2.73, 1.87], "above_valence_edge_where_all_carriers_are_on_or_beside_the_defect_in_hse06_ev": {"mean": 1.87, "sites": 1}, "above_valence_edge_in_r2scan_ev": {"mean": 1.61, "standard_deviation": 0.37, "sites": 6}, "notes_on_hse06": ["At 4 of the 6 sites a carrier lies mainly on the film's atoms beyond the defect's first neighbours at charge +1 and 0, in a trap that the film has anyway or that the defect made.", "At 1 of the 6 sites a carrier lies mainly on the film's atoms beyond the defect's first neighbours at charge +1, in a trap that the film has anyway or that the defect made.", "At 1 of the 6 sites the spin changes on the atoms beside the Ca, and hardly on the Ca itself."]}, {"charges": "+2/0", "above_valence_edge_in_hse06_ev": {"mean": 2.26, "standard_deviation": 0.39, "sites": 6}, "below_conduction_edge_in_hse06_ev": {"mean": 1.95, "standard_deviation": 0.45, "sites": 6}, "above_valence_edge_by_site_in_hse06_ev": [2.26, 1.98, 2.47, 2.14, 2.91, 1.79], "above_valence_edge_where_all_carriers_are_on_or_beside_the_defect_in_hse06_ev": {"mean": 2.02, "standard_deviation": 0.33, "sites": 2}, "above_valence_edge_in_r2scan_ev": {"mean": 1.61, "standard_deviation": 0.37, "sites": 6}, "notes_on_hse06": ["At 4 of the 6 sites a carrier lies mainly on the film's atoms beyond the defect's first neighbours at charge 0, in a trap that the film has anyway or that the defect made."]}], "vertical_levels": [{"from_charge": "+1", "to_charge": "+2", "above_valence_edge_in_hse06_ev": {"mean": -0.03, "sites": 1}, "below_conduction_edge_in_hse06_ev": {"mean": 3.95, "sites": 1}, "above_valence_edge_by_site_in_hse06_ev": [null, null, null, null, null, -0.03], "notes_on_hse06": ["At 5 of the 6 sites there is no value, as a carrier lay away from the defect, the orbital nearest the gap wasn't the defect's, the changed state wasn't found on it, or a calculation failed. Any mean leaves such sites out.", "At 1 of the 6 sites it lies within the valence band."]}, {"from_charge": "+1", "to_charge": "0", "above_valence_edge_in_hse06_ev": {"mean": 3.0, "sites": 1}, "below_conduction_edge_in_hse06_ev": {"mean": 0.91, "sites": 1}, "above_valence_edge_by_site_in_hse06_ev": [null, null, null, null, null, 3.0], "notes_on_hse06": ["At 5 of the 6 sites there is no value, as a carrier lay away from the defect, the orbital nearest the gap wasn't the defect's, the changed state wasn't found on it, or a calculation failed. Any mean leaves such sites out."]}, {"from_charge": "0", "to_charge": "+1", "above_valence_edge_in_hse06_ev": {"mean": 0.77, "standard_deviation": 0.12, "sites": 2}, "below_conduction_edge_in_hse06_ev": {"mean": 3.4, "standard_deviation": 0.25, "sites": 2}, "above_valence_edge_by_site_in_hse06_ev": [0.86, null, null, null, null, 0.69], "notes_on_hse06": ["At 4 of the 6 sites there is no value, as a carrier lay away from the defect, the orbital nearest the gap wasn't the defect's, the changed state wasn't found on it, or a calculation failed. Any mean leaves such sites out."]}], "states_in_hse06": [{"charge": "+2", "sites_where_it_is_the_lowest_of_the_charges_tried_somewhere_in_the_gap": 6, "sites_by_unpaired_electrons": {"0": 6}, "bonds_of_the_added_Ca": {"N": {"mean_number": 6.3, "mean_length_angstrom": 2.5}, "Si": {"mean_number": 0.2, "mean_length_angstrom": 2.94}}, "formation_energy_in_r2scan_ev": {"mean": -3.59, "standard_deviation": 0.8, "sites": 6}}, {"charge": "+1", "sites_by_where_its_carriers_lie": {"some trapped elsewhere in the film": 5, "on or beside the defect": 1}, "sites_where_it_is_the_lowest_of_the_charges_tried_somewhere_in_the_gap": 2, "sites_by_unpaired_electrons": {"1": 6}, "sites_by_element_with_most_spin": {"Si": 6}, "the_guests_spin_and_bonds_are_of": "the 1 of these sites with no carrier elsewhere", "spin_on_the_added_Ca_where_the_state_has_unpaired_electrons": {"mean": 0.13, "sites": 1}, "bonds_of_the_added_Ca": {"N": {"mean_number": 4.0, "mean_length_angstrom": 2.55}, "Si": {"mean_number": 1.0, "mean_length_angstrom": 2.8}}, "formation_energy_in_r2scan_ev": {"mean": -1.97, "standard_deviation": 0.72, "sites": 6}}, {"charge": "0", "sites_by_where_its_carriers_lie": {"some trapped elsewhere in the film": 4, "on or beside the defect": 2}, "sites_where_it_is_the_lowest_of_the_charges_tried_somewhere_in_the_gap": 6, "sites_by_unpaired_electrons": {"0": 6}, "the_guests_spin_and_bonds_are_of": "the 2 of these sites with no carrier elsewhere", "bonds_of_the_added_Ca": {"N": {"mean_number": 4.5, "mean_length_angstrom": 2.51}, "Si": {"mean_number": 1.0, "mean_length_angstrom": 2.7}}, "formation_energy_in_r2scan_ev": {"mean": -0.36, "standard_deviation": 0.95, "sites": 6}}], "film": {"cells": 6, "atoms_in_a_cell": {"N": 64, "Si": 48}, "atoms_of_all_its_cells_by_number_of_bonds_in_r2scan": {"N": {"2": 9, "3": 355, "4": 20}, "Si": {"4": 277, "5": 11}}, "density_in_r2scan_rvv10_g_per_cm3": 3.07, "static_dielectric_constant_in_r2scan": 8.51, "electronic_dielectric_constant_in_r2scan": 4.21, "gap_in_hse06_ev": 4.21, "gap_in_r2scan_ev": 3.29, "cells_found_to_trap_one_hole_stably_with_nothing_added_in_hse06": "6 of 6", "level_of_that_hole_above_valence_edge_in_hse06_ev": {"mean": 0.37, "standard_deviation": 0.08, "sites": 6}, "cells_found_to_trap_one_electron_stably_with_nothing_added_in_hse06": "6 of 6", "level_of_that_electron_above_valence_edge_in_hse06_ev": {"mean": 3.05, "standard_deviation": 0.23, "sites": 6}}, "run_times": ["a batch of r²SCAN relaxations in our DFT code, 80 runs (112 to 113 atoms): 10 to 443 s each on 16 vCPUs (AMD EPYC).", "a batch of HSE06 relaxations in our DFT code, 30 runs (112 to 113 atoms): 22 to 280 s each on 16 vCPUs (AMD EPYC).", "a batch of HSE06 single points in our DFT code, 2 runs (113 atoms): 58 to 101 s each on 16 vCPUs (AMD EPYC)."]}